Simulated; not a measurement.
{"formula": "LaTaON2", "space_group": "P2_1/c", "property": "refractive index and optical absorption", "method": {"name": "r²SCAN by independent particles, moved to HSE06's gap, without excitons, local fields, phonons or spin–orbit coupling", "program": "dft", "known_error": "In our tests on 54 crystals with direct gaps over 1.2 eV, it missed the refractive index measured below the gap by 3% on average, while Abbe numbers were about a quarter too high, and absorption near the edge was often only half the measured."}, "notes": ["r²SCAN misplaces the f levels of La, so the transitions from or to them are unreliable.", "The onsets share the error of HSE06's gap. In our tests on 25 oxides of early transition metals to which it gave 2 to 4 eV, HSE06 missed the measured gap, mostly an edge of absorption, by 0.4 eV on average, and was usually too wide.", "The remaining notes are on the crystal's structure and ground state.", "The gap in r²SCAN is typically 20 to 30% too narrow, by our tests."], "values": {"refractive_index_at_long_wavelengths": 2.81, "electronic_permittivity": 7.91, "refractive_index_at_589_nm": 3.06, "refractive_index_at_589_nm_by_polarisation": {"along a": 2.85, "along b": 3.02, "along c": 3.3}, "birefringence_at_long_wavelengths": 0.3, "birefringence_at_589_nm": 0.444, "abbe_number": null, "onset_of_direct_absorption_at_1_per_μm_eV": 2.65, "onset_above_band_gap_eV": 0.38, "onset_of_direct_absorption_at_10_per_μm_eV": 2.94, "direct_absorption_at_589_nm_per_μm": 0, "efficiency_of_an_ideal_solar_cell_0.5_μm_thick_by_direct_absorption_percent": 8.6}, "structure": {"cell": {"a": 5.694, "b": 5.665, "c": 8.179, "beta": 90.03}, "sites": [["La", "4e", 0.2417, 0.2493, 0], ["Ta", "4e", 0.2631, 0.7459, 0.7497], ["O", "4e", 0.0638, 0.0708, 0.7488], ["N", "4e", 0.2211, 0.747, 0.5001], ["N", "4e", 0.4482, 0.0469, 0.2513]], "relaxed_in": "r²SCAN", "starting_structure": "a calculated one from the Open Quantum Materials Database"}, "ground_state": {"method": "r²SCAN", "program": "dft", "energy_above_hull_meV_per_atom": 0, "magnetic_order": "none"}, "notes_on_the_results": {"notes": ["Every transition is moved up by 0.70 eV, which makes the least direct gap 2.52 eV, as in HSE06. The band gap in HSE06 is 2.28 eV, and without phonons nothing is absorbed between the two.", "The transition across r²SCAN's least direct gap, at Γ, is weak: its Kane energy 2|p|²/m is 0.26 eV, as a mean over polarisations. The first transition at that point whose mean Kane energy is 1 eV or more lies 0.32 eV higher.", "Some polarisation reaches 1 per μm at 2.57 eV, and at 2.81 eV all of them do, a spread of 0.24 eV. The first polarisation lies along b and the last along a, 90° apart.", "Up to 10 eV, the mean ε₂, smoothed, has peaks of 8.3 at 4.4 eV and 6.8 at 8.2 eV.", "The mean index rises by 0.3043 from 656 to 486 nm, for an Abbe number of 6.8, which doesn't count, since the crystal absorbs at or near those wavelengths.", "Sunlight (AM1.5G) offers 9.3 mA/cm² above the band gap of 2.28 eV, of which a film 500 nm thick on a mirror, with no reflection at its front, absorbs 4.8 by direct transitions. With only the radiative loss of a perfect absorber with that gap, a film's efficiency would be 8.6%.", "The remaining notes are on the crystal's structure and ground state.", "The crystal's structure is within 0.1 Å of space group Pbcm."]}, "run_times": {"this_property": ["HSE06 single point with band energies (20 atoms, 32 k-points, bands at 1 k-point): 32 s on 16 vCPUs (AMD EPYC).", "r²SCAN single point with independent-particle optics, 2 runs (20 atoms, 75 k-points): 55 s (1 k-point for the optics, 97 empty bands) and 25 min (126 empty bands) on 4 vCPUs (AMD EPYC).", "Together these used 1.9 vCPU-hours."]}}